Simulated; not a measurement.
{"formula": "Zn3P2", "space_group": "P4_2/nmc", "property": "relaxed structure and ground state", "method": {"name": "rev-vdW-DF2", "program": "VASP 6.6.1", "in_general": "The crystal is relaxed with density functional theory in VASP, a plane-wave PAW code, using rev-vdW-DF2, a nonlocal van der Waals functional, with spin. DFT starts from a learned potential's guess (PET-MAD or PET-OMat) where that lies near the starting structure, and from the starting structure too where the guess goes far. A few collinear magnetic orders are tried wherever a moment survives, and the relaxation keeps the starting symmetry unless such an order lowers it. All this is at 0 K, for perfectly ordered crystals, without zero-point energy, spin–orbit coupling or a Hubbard U. VASP gives the energies, forces and stresses, and our own optimiser moves the atoms and the cell, with the stress corrected for the finite cutoff."}, "values": {"volume_Å3_per_atom": 18.56, "density_g_per_cm3": 4.62, "formation_energy_eV_per_atom": -0.186, "band_gap_eV": 0.27, "least_direct_gap_eV": 0.27, "magnetic_order": "none"}, "structure": {"origin_choice": 2, "cell": {"a": 8.082, "c": 11.369}, "sites": [["Zn", "8g", 0.25, 0.0348, 0.1364], ["Zn", "8g", 0.25, 0.5032, 0.3993], ["Zn", "8g", 0.25, 0.5342, 0.8558], ["P", "4c", 0.75, 0.25, 0.0043], ["P", "4d", 0.25, 0.25, 0.4965], ["P", "8f", 0.004, 0.996, 0.25]], "relaxed_in": "rev-vdW-DF2", "starting_structure": "a measured one from the Crystallography Open Database", "before_relaxation": {"space_group": "P4_2/nmc", "origin_choice": 2, "cell": {"a": 8.078, "c": 11.397}, "sites": [["Zn", "8g", 0.25, 0.0325, 0.1334], ["Zn", "8g", 0.25, 0.5033, 0.3962], ["Zn", "8g", 0.25, 0.5324, 0.8568], ["P", "4c", 0.75, 0.25, 0.0029], ["P", "4d", 0.25, 0.25, 0.4943], ["P", "8f", 0.0043, 0.9957, 0.25]]}}, "measured": ["Measured at an unlisted temperature: a = 8.078 Å and c = 11.397 Å (Zhurnal Strukturnoi Khimii 45, 889, 2004; COD 1539991). The relaxed volume is 0.1% smaller. In the measured cell, the relaxed fractional coordinates put every atom within 0.04 Å of its measured place."], "notes_on_the_results": {"notes": ["Relaxed Zn₃P₂: space group P4_2/nmc, 40 atoms in the primitive cell, 18.56 Å³ per atom, 4.62 g/cm³", "Neighbours: Zn1 has 4 P (1 at 2.36, 2 at 2.39 and 1 at 2.80 Å) and 3 Zn (1 at 3.01 and 2 at 3.07 Å) [ZnP₄ tetrahedron, uneven bonds, angles 102 to 117°]. Zn2 has 4 P (1 at 2.32, 1 at 2.33 and 2 at 2.61 Å, the nearest two 121° apart) and 5 Zn (1 at 3.01, 2 at 3.07 and 2 at 3.12 Å) [ZnP₄ tetrahedron, uneven bonds, angles 99 to 121°]. Zn3 has 4 P (1 at 2.36, 2 at 2.40 and 1 at 2.80 Å) [ZnP₄ tetrahedron, uneven bonds, angles 100 to 118°]. P1 has 6 Zn (2 at 2.32, 2 at 2.36 and 2 at 2.80 Å). P2 has 6 Zn (2 at 2.33, 2 at 2.36 and 2 at 2.80 Å). P3 has 6 Zn (2 at 2.39, 2 at 2.40 and 2 at 2.61 Å).", "Formation energy: −0.186 eV per atom, from hcp Zn (space group P6_3/mmc) and black P (space group Cmce; measured enthalpies usually start from red P or else from white P, which lies higher).", "Magnetism: no moments survive from a start with parallel spins.", "Band gap (rev-vdW-DF2): 0.27 eV, direct, at Γ."]}, "run_times": {"this_calculation": ["The learned potential PET-MAD, first guess at the structure, which DFT may not use (40 atoms): 10 s on 4 vCPUs (AMD EPYC).", "VASP, rev-vdW-DF2 single point, 3 runs (40 atoms): from 2.9 min (8 k-points, spin-polarised, light settings) to 18 min (32 k-points) on 32 vCPUs, summing to 26 min.", "The learned potential PET-OMat, finite-difference Hessian to precondition DFT's relaxation (40 atoms): 15 s on 4 vCPUs (Intel Xeon).", "VASP, rev-vdW-DF2 relaxation (40 atoms, 18 k-points, 3 steps): 7.1 min on 32 vCPUs (AMD EPYC).", "VASP, rev-vdW-DF2 single point with band energies (40 atoms, 36 k-points, bands at 46 k-points): 14 min on 32 vCPUs (Intel Xeon).", "Together these used 25 vCPU-hours."]}}